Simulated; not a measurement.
{"formula": "La3NS3", "space_group": "Pnma", "property": "surface energy and band edges", "of": {"face": "(1 0 1)", "termination": "S (out of LaS2), with LaS (out of LaS2) at 0.56 Å and La at 1.55 Å beneath it as cut"}, "method": {"name": "r²SCAN on a slab, with HSE06 for the band edges that are marked so", "program": "dft", "known_error": "In our tests on ten faces, ionisation energies were on average 0.4 eV off in HSE06 and 0.8 in r²SCAN, and up to 1.1 and 1.7 too low (MgO), and seven faces' affinities 0.3 and 0.4 eV off on average, and up to 0.9 and 1.2; the surface energy is untested."}, "notes": ["Those differ slightly, which adds to the error of any difference between the runs, and can by itself fail a check.", "The cut isn't flat, but goes round some atoms.", "The slab is bare and stoichiometric. A learned potential (PET-OMat) chose its cut and starting positions, from which r²SCAN relaxed it, with its middle held. A reconstruction may have been missed.", "The remaining notes are on the crystal's structure and ground state.", "The gap in r²SCAN is typically 20 to 30% too narrow, by our tests."], "values": {"surface_energy_J_per_m2": 0.6, "ionisation_energy_eV": 5.17, "electron_affinity_eV": 3.51, "ionisation_energy_hse06_eV": 5.54, "electron_affinity_hse06_eV": 3.38, "gap_at_face_eV": 1.66, "tensile_surface_stress_averaged_over_directions_N_per_m": -0.3, "outer_atoms_move_out_from_slab_middle_A": {"S": 0.07}}, "structure": {"cell": {"a": 12.317, "b": 4.165, "c": 13.268}, "sites": [["La", "4c", 0.0364, 0.25, 0.1522], ["La", "4c", 0.0913, 0.25, 0.626], ["La", "4c", 0.226, 0.25, 0.8693], ["N", "4c", 0.0525, 0.25, 0.7978], ["S", "4c", 0.0751, 0.25, 0.3925], ["S", "4c", 0.2681, 0.25, 0.203], ["S", "4c", 0.3579, 0.25, 0.5003]], "relaxed_in": "r²SCAN", "starting_structure": "a calculated one from the Materials Project", "slab": {"atoms": 84, "thickness_A": 27.1, "surface_cell": {"a": 4.17, "b": 18.1, "gamma": 90.0}}}, "ground_state": {"method": "r²SCAN", "program": "dft", "energy_above_hull_meV_per_atom": 0, "magnetic_order": "none"}, "notes_on_the_results": {"notes": ["The cut breaks 13.3 La–S (2.93 to 3.23 Å) bonds per nm², besides 2.7 La–S (3.68 Å) contacts, for the two new faces together."]}, "run_times": {"this_property": ["The learned potential PET-OMat, first guess at the structure, which DFT may not use (28 atoms): 14 s on 4 vCPUs (AMD EPYC).", "The learned potential PET-OMat, screening and relaxations of candidate slabs, 3 runs (at most 128 atoms): from 41 s (1 face) to 12 min (15 faces) on 16 vCPUs, summing to 15 min.", "r²SCAN relaxation in a fixed cell, 6 runs (cell with vacuum): from 32 s (28 atoms, 8 k-points, 5 steps) to 68 s (56 atoms, 8 k-points, 5 steps) on 16 vCPUs (AMD EPYC), summing to 5.2 min.", "r²SCAN single point, 7 runs (28 atoms): from 17 s (3 k-points, cell with vacuum) to 85 s (10 k-points, cell with vacuum) on 4 vCPUs (AMD EPYC), summing to 5.1 min.", "r²SCAN single point, 5 runs (cell with vacuum): from 22 s (56 atoms, 10 k-points) to 57 s (84 atoms, 10 k-points) on 16 vCPUs (AMD EPYC), summing to 2.9 min.", "r²SCAN single point with band energies, 3 runs (10 k-points, cell with vacuum): from 45 s (56 atoms, bands at 21 k-points) to 1.9 min (84 atoms, bands at 15 k-points) on 16 vCPUs (AMD EPYC), summing to 4.4 min.", "r²SCAN single point with band energies, 2 runs (28 atoms, bands at 1 k-point): 40 s (12 k-points) and 56 s (24 k-points) on 4 vCPUs (AMD EPYC).", "HSE06 single point (28 atoms, 12 k-points): 24 s on 32 vCPUs (AMD EPYC).", "HSE06 single point, 3 runs (3 k-points, cell with vacuum): from 2.8 min (28 atoms) to 46 min (56 atoms) on 16 vCPUs (AMD EPYC), summing to 52 min.", "Together these used 22 vCPU-hours.", "These runs were for 3 cuts of its faces together."]}}